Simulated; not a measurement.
{"formula": "Cs2Cd2SeS2", "space_group": "C2/m", "property": "effective masses", "method": {"name": "r²SCAN+rVV10 without spin–orbit coupling or phonons, as the bare bands' conductivity masses, averaged over each edge's carriers at 300 K", "program": "The DFT code and BoltzTraP2 26.3.1", "known_error": "In our tests against HSE06 with spin–orbit coupling, r²SCAN's mean masses were 8% off for the electrons of 12 semiconductors and 13% off for the holes of nine, which were mostly too light."}, "notes": ["A carrier's mass is the harmonic mean over directions.", "The distance to the next band is the least at one k-point, among the states within 0.1 eV of the edge.", "Values are capped at 50 mₑ. A heavier mass is only rough, and the interpolation's noise can make it far too light.", "Coordinates of k are in the reciprocal axes of the conventional cell.", "The remaining notes are on the crystal's structure and ground state.", "The gap in r²SCAN+rVV10 is typically 20 to 30% too narrow, by our tests."], "values": {"electron_mass_mₑ": 0.29, "electron_masses_by_direction_mₑ": {"at 10° from a": 0.23, "along b": 0.28, "at 10° from the normal to the ab plane": 0.41}, "electron_density_of_states_mass_mₑ": 0.29, "effective_density_of_conduction_states_at_300_K_per_cm3": 3.9e+18, "conduction_bottom_at": "Γ", "distance_to_the_next_conduction_band_eV": 1.45, "hole_mass_mₑ": 1.4, "hole_masses_by_direction_mₑ": {"along b": 0.51, "at 15° from the normal to the ab plane": 5.9, "at 15° from a": "over 50"}, "hole_density_of_states_mass_mₑ": 3.7, "effective_density_of_valence_states_at_300_K_per_cm3": 1.8e+20, "valence_top_at": "zone-boundary point k = (1, 0, −0.5)", "distance_to_the_next_valence_band_eV": 0.59}, "structure": {"cell": {"a": 14.663, "b": 4.266, "c": 8.99, "beta": 126.8}, "sites": [["Cs", "4i", 0.4367, 0, 0.6433], ["Cd", "4i", 0.2001, 0, 0.0781], ["Se", "2a", 0, 0, 0], ["S", "4i", 0.1799, 0, 0.7632]], "relaxed_in": "r²SCAN+rVV10", "starting_structure": "a calculated one from the Alexandria database"}, "ground_state": {"method": "r²SCAN+rVV10", "program": "dft", "energy_above_hull_meV_per_atom": 59, "magnetic_order": "none"}, "notes_on_the_results": {"notes": ["The valence band comes within 0.02 eV of its top at Γ too.", "Holes, whose edge lies at the zone-boundary point k = (1, 0, −0.5): 0.51 mₑ along b, 5.91 at 15° from the normal to the ab plane and 190 at 15° from a, with a harmonic mean of 1.40. Their band comes within 0.02 eV of that edge at Γ, where the gap counts as direct. Their density-of-states mass, with all bands and valleys, is 3.74 mₑ. At the edge's own wavevector, the next band lies 0.76 eV lower. Among the states within 0.1 eV of the edge, that vertical distance falls to about 0.59 eV."]}, "run_times": {"this_property": ["r²SCAN+rVV10 single point with band energies (7 atoms, 48 k-points, bands at 72 k-points): 25 s on 4 vCPUs (Intel Xeon).", "r²SCAN+rVV10 single point with band energies, 5 runs (7 atoms, 48 k-points): from 5 s (bands at 253 k-points) to 18 s (bands at 320 k-points) on 16 vCPUs, summing to 54 s.", "BoltzTraP2, band interpolation and Boltzmann transport (7 atoms, 2 bands, 591 irreducible k-points): 26 s on 4 vCPUs (Intel Xeon).", "Together these used 18 vCPU-minutes."]}}